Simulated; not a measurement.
{"step": "N2H4* → 2 NH2*", "covered_by": "F*, 12 in the cell, or 11.9 a nm²", "face": "Rh(111)", "about": "Part of a network of reactions for the thermal atomic layer deposition of Rh on itself. The slab was cut from the crystal at rev-vdW-DF2's lattice (a = 3.811 Å), and is 6.6 Å thick, with its lowest 50% of atoms held. In rev-vdW-DF2's tests of this slab with Cl, CO and an adatom, a finer k-mesh than the energies' moved an energy of adsorption by up to 0.01 eV (0.6%), a wider cell (where the site was the same) by 0.04 eV (2.1%), and more held layers by 0.06 eV (3.0%), where the percentages are of those energies' mean size. The clean slab has no moment in rev-vdW-DF2, but r²SCAN+rVV10 has a magnetic state that is 3 meV an atom lower, which isn't used.", "method": "Plane-wave PAW DFT in our DFT code. rev-vdW-DF2 made the structures and vibrations, from starts that learned potentials proposed, and r²SCAN+rVV10, optB88-vdW and RPBE are single points on those structures. optB88-vdW is close kin to rev-vdW-DF2, so their agreement shows little. RPBE has no dispersion, so it binds large fragments too weakly, to the slab and to each other. A star marks what is adsorbed. Energies are electronic, with no zero-point energy unless they say so. PET-MAD ran with D3 dispersion. The slab is Rh64, with its lowest 32 atoms held, in a cell of 1.01 nm² by 22.5 Å, with a dipole correction. Its k-mesh is 2×2 shifted for structures and 3×3 shifted for energies, which are extrapolated from a Gaussian smearing of 0.2 eV. Each energy had a search for lower electronic states. rev-vdW-DF2's also tested for a magnet, and the other methods have spin only where it found one. In a bond or a structure the slab's atoms are marked (s) and the layer's (l), and z is from the slab's highest atom under the layer alone. Atoms count as bonded within 1.22 times the sum of their covalent radii plus 0.1 Å, and hollows of different stacking aren't told apart. Wavenumbers are with the slab held still, so by the reduced mass the stretch of a bond to one of its atoms is too low, by up to about half where that atom is much the lighter. The layer is held still too, so the stretch of a heavy atom's bond to one of its light atoms can be several times too low. The layer's copies are spectators, and whatever the equation names is added to them. Every structure has that same count, which stay whole on the slab but are arranged anew, and its energy is taken against the layer alone, as its own search arranged it, which needn't be the lowest way. What is added can squeeze the spectators into the rest of a small cell, which can cost more than on a wide face at this coverage. Only a metal atom that is added, bare or in a complex, may bond to spectators, and not if one of its ligands is their like. Any other bond to one counts as another species, and so as another step. Whether such a layer would form, or last at a process's temperature, isn't tested here. Each reactant and product is at its lowest found, in a cell of its own with the whole layer.", "the_layer_alone_in_rev-vdW-DF2": {"copies_by_their_bonds": {"F to 2 Rh": 6, "F to 1 Rh": 4, "F to 3 Rh": 2}}, "search": "The learned potential PET-MAD began 18 scans and 40 guesses with the bonds half made, tried tops in 112 further arrangements of the spectators, and refined the lowest. DFT tried 3 of its lowest paths, and a lower one may exist. Moves between sites, of the spectators too, are taken to be faster than the step.", "known_errors": ["Against 15 barriers of small molecules on Ru, Rh, Ir and NiAl, derived from measurements (three are those of functionals that match molecular beams, one of them RPBE), the mean absolute error was 0.41 eV (46% of the mean size) in rev-vdW-DF2, 0.50 (55%) in r²SCAN+rVV10, 0.35 (39%) in optB88-vdW and 0.16 (18%) in RPBE. On average rev-vdW-DF2 put the 7 from the gas 0.56 eV (77%) too low, the 5 splittings on the surface 0.29 eV (31%) too low and the 3 recombinations 0.28 eV (22%) too high. In rev-vdW-DF2, 29 differences between them of over 0.2 eV (0.87 on average) were 58% off, and 86% had the right sign. So rev-vdW-DF2 missed our pass mark (0.2 eV and 25%, with differences under 50% off and 85% right in sign). RPBE met it. Trends between faces are barely tested. No measured case had a halogen, a precursor or a large ligand, or was on Mo or a silicide.", "That check is of clean faces. Among spectators only two values were checked, water's binding among O on Ru and CO's barrier to burning among O on Rh (with 0.44 of a layer, against the measured 0.5), and the mean absolute error was 0.18 eV (20% of the mean size) in rev-vdW-DF2, 0.33 (37%) in r²SCAN+rVV10, 0.18 (21%) in optB88-vdW and 0.27 (30%) in RPBE. These are too few for a pass.", "A lower arrangement may exist. A fragment that is no step's reactant has seldom had such a start.", "Of 161 random states and tops on covered faces, a search twice as long from another seed found one lower by over 0.1 eV for 29 (18%), by 1.12 eV at most, and only a higher one for 25. It found one for 1 of the 2 that had none.", "In 14 random cases with no spin in the narrower cells, VASP's r²SCAN+rVV10 gave the saddles' heights over their two ends within 0.008 eV of this program's on average (1.0% of their mean size), and 0.04 eV at worst."], "outcome": "The top is a saddle that was converged on DFT's forces, with a negative curvature along its mode. DFT relaxations from its two sides gave the structures before and after it. Those could stop at 0.05 eV/Å, so either may be a shelf and no true minimum.", "top_above_the_reactants_eV": {"covered": {"rev-vdW-DF2": 2.16, "r²SCAN+rVV10": 2.26, "optB88-vdW": 2.18, "RPBE": 2.3, "range": "0.14 eV, 6% of their mean size (0.10 eV without RPBE)"}, "clean": {"rev-vdW-DF2": 0.39, "r²SCAN+rVV10": 0.49, "optB88-vdW": 0.33, "RPBE": 0.33}}, "top_above_the_free_molecule_eV": {"covered": {"rev-vdW-DF2": -1.1, "r²SCAN+rVV10": -1.26, "optB88-vdW": -1.08, "RPBE": 0.4, "range": "1.66 eV, 173% of their mean size (0.18 eV without RPBE)", "signs": "differ, but only by RPBE's"}, "clean": {"rev-vdW-DF2": -1.17, "r²SCAN+rVV10": -1.28, "optB88-vdW": -1.19, "RPBE": -0.27}}, "top_above_the_products_eV": {"covered": {"rev-vdW-DF2": 1.43, "r²SCAN+rVV10": 1.82, "optB88-vdW": 1.42, "RPBE": 1.25, "range": "0.57 eV, 39% of their mean size (0.40 eV without RPBE)"}, "clean": {"rev-vdW-DF2": 1.69, "r²SCAN+rVV10": 1.92, "optB88-vdW": 1.66, "RPBE": 1.59}}, "reaction_energy_eV": {"covered": {"rev-vdW-DF2": 0.72, "r²SCAN+rVV10": 0.44, "optB88-vdW": 0.75, "RPBE": 1.05, "range": "0.61 eV, 82% of their mean size (0.31 eV without RPBE)", "signs": "agree"}, "clean": {"rev-vdW-DF2": -1.3, "r²SCAN+rVV10": -1.44, "optB88-vdW": -1.33, "RPBE": -1.26}}, "rise_of_the_top_from_the_clean_face_eV": {"rev-vdW-DF2": 0.07, "r²SCAN+rVV10": 0.02, "optB88-vdW": 0.12, "RPBE": 0.67, "range": "0.65 eV, 295% of their mean size (0.10 eV without RPBE)", "signs": "too near zero to tell"}, "rates": {"about": "By transition-state theory, at kT/h over the highest in free energy of the top and the two sides, with no tunnelling, diffusion or count of equivalent paths. Where two fragments meet, a constant is per site, and is to be multiplied by both coverages. The adsorbate's atoms vibrate harmonically on a rigid slab, with imaginary modes and those under 50 cm⁻¹ raised to that, which understates the entropy of what is loosely bound. They leave out the layer's own vibrations and the entropy of its arrangements.", "°C": [200, 300, 400], "forward": {"rev-vdW-DF2_zero_point_change_to_the_top_eV": -0.14, "rev-vdW-DF2_prefactor_over_the_top_at_300_°C_per_s": "1.5e+13", "log10_rate_constant_per_s": {"rev-vdW-DF2": [-8.3, -4.5, -1.8], "r²SCAN+rVV10": [-9.4, -5.4, -2.6], "optB88-vdW": [-8.6, -4.7, -2.0], "RPBE": [-9.9, -5.8, -2.9], "range": [1.6, 1.3, 1.1], "range_without_RPBE": [1.1, 0.9, 0.8]}}, "backward": {"rev-vdW-DF2_zero_point_change_to_the_top_eV": -0.07, "rev-vdW-DF2_prefactor_over_the_top_at_300_°C_per_s": "2.4e+13", "log10_rate_constant_per_s": {"rev-vdW-DF2": [-1.2, 1.4, 3.2], "r²SCAN+rVV10": [-5.4, -2.0, 0.3], "optB88-vdW": [-1.1, 1.5, 3.3], "RPBE": [0.7, 3.0, 4.6], "range": [6.1, 5.0, 4.3], "range_without_RPBE": [4.3, 3.5, 3.0]}}, "from_the_gas": {"about": "Of an ideal gas that is trapped at every collision, and then either leaves or takes this step, on 15 sites a nm². It assumes a free way to where the path begins, which may be a ready hole in the layer, so the real chance may be orders of magnitude lower.", "collisions_per_site_and_s_at_10_Pa": [14000.0, 13000.0, 12000.0], "log10_chance_per_collision_if_the_way_in_is_free": {"rev-vdW-DF2": [0.0, 0.0, 0.0], "r²SCAN+rVV10": [0.0, 0.0, 0.0], "optB88-vdW": [0.0, 0.0, 0.0], "RPBE": [-9.0, -8.3, -7.7], "range": [9.0, 8.3, 7.7], "range_without_RPBE": [0.0, 0.0, 0.0]}}}, "in_rev-vdW-DF2": {"apart": {"N2H4*": "N to 1 Rh (×2)", "NH2*": "N to 2 Rh"}, "along_the_path": {"before": {"eV_against_the_top_on_the_structures_mesh": -1.85, "parting_N1–N4_Å": 1.34, "bonded": "N to 1 Rh (×2)"}, "top": {"eV_against_the_top_on_the_structures_mesh": 0.0, "parting_N1–N4_Å": 1.94, "bonded": "N to 2 Rh; N to 1 Rh"}, "after": {"eV_against_the_top_on_the_structures_mesh": -1.55, "parting_N1–N4_Å": 2.84, "bonded": "N to 2 Rh (×2)"}}, "at_the_top": {"bonds_to_the_slab_Å": {"N1–Rh(s)": [2.0, 2.39], "N4–Rh(s)": [1.99]}, "own_bonds_Å": {"N1–H2": 1.04, "N1–H3": 1.04, "N4–H5": 1.04, "N4–H6": 1.04}, "bader_charge_e": 0.38, "bader_charges_e": {"N1": -0.82, "H2": 0.51, "H3": 0.51, "N4": -0.82, "H5": 0.51, "H6": 0.5}, "work_function_eV": {"the_layer_alone": 8.14, "with_it": 7.17}, "wavenumbers_cm-1": "528i 116 311 334 522 548 842 857 889 928 939 980 1309 1351 2987 3030 3136 3195", "to_the_nearest_spectators_Å": ["H5–F(l) 1.68", "H2–F(l) 1.69", "H3–F(l) 1.71"], "structure_Å": "N1 0.00 0.00 1.79; H2 0.69 -0.64 2.26; H3 -0.89 0.28 2.26; N4 0.96 1.68 1.86; H5 0.27 2.30 2.32; H6 1.86 1.40 2.30; Rh(s) -0.84 -1.36 0.02; Rh(s) 0.52 0.89 0.08; F(l) -1.02 3.30 1.89; F(l) 1.94 -1.71 1.89; F(l) -2.40 0.99 1.87"}}, "doubts": ["The barrier to getting through the layer from the gas has no estimate here, and may be what limits this step."], "run_times": ["a search for a fragment's layers with the learned potential PET-MAD (88 atoms): 1,709 s on 16 vCPUs (AMD EPYC).", "anneals by molecular dynamics, and relaxations with a learned potential, and not DFT (76 atoms): 104 s on one shared H100.", "relaxations with a learned potential, and not DFT (76 atoms): 2 s on one shared H100.", "rev-vdW-DF2 relaxation of a slab in our DFT code, 4 runs (76 atoms): 58 to 104 s each on 16 vCPUs (AMD EPYC).", "rev-vdW-DF2 single point on a slab in our DFT code, with a search for lower electronic states, 3 runs (76 to 82 atoms): 21 to 1,040 s each on 16 vCPUs (AMD EPYC, Intel Xeon).", "a search for a fragment's poses with the learned potential PET-MAD (70 atoms): 148 s on 16 vCPUs (AMD EPYC).", "a search for a step's saddles with the learned potential PET-MAD, 2 runs (70 to 82 atoms): 1,165 to 1,446 s each on 16 vCPUs (AMD EPYC).", "a search for a fragment's poses among spectators with the learned potential PET-MAD (82 atoms): 470 s on 16 vCPUs (AMD EPYC).", "rev-vdW-DF2 search for a saddle and its ends in our DFT code, with the learned potential PET-MAD choosing the steps (82 atoms): 1,026 s on 16 vCPUs (Intel Xeon).", "r²SCAN+rVV10 single point on a slab in our DFT code, with a search for lower electronic states, 2 runs (76 to 82 atoms): 120 to 134 s each on 16 vCPUs (AMD EPYC).", "optB88-vdW single point on a slab in our DFT code, with a search for lower electronic states, 2 runs (76 to 82 atoms): 36 to 45 s each on 16 vCPUs (AMD EPYC).", "RPBE single point on a slab in our DFT code, with a search for lower electronic states, 2 runs (76 to 82 atoms): 35 to 48 s each on 16 vCPUs (AMD EPYC, Intel Xeon).", "rev-vdW-DF2 force constants of an adsorbate by finite differences in our DFT code (82 atoms): 760 s on 16 vCPUs (Intel Xeon)."]}